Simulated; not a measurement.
{"series": "The hop of an interstitial P in crystals with a gap, at the charge +3", "what_changes": "the host", "about": "These values are gathered from the members' own records, and the series may have further members that aren't given here. A pair of members is compared in the methods that have both. The methods disagree on it if two put it in opposite orders, each by more than any stated margin, and it's otherwise too close to tell if one is within that margin. Signs are counted likewise. A percentage is null where the mean size is within the margin. Agreement between methods doesn't show that they're right.", "quantities": [{"quantity": "the migration volume, in Å³", "methods_and_checks": ["Plane-wave PAW DFT, from supercells' stresses, with each method on its own lattice. This kind missed its check against measurements. The main methods missed five measured migration volumes, all small, by 93% of their mean size on average. Only one was in a host with a gap, germanium, where r²SCAN has the right sign but over twice the size. No saddle's anisotropy was checked. A migration volume can depend on the supercell's size, mostly in oxides and Ge. In r²SCAN a larger supercell changed 13 of 77 migration volumes by over 10% and 0.5 Å³, with a median of 19% among those. Ten of them were among the 32 in oxides, and two among the five in Ge."], "members": [{"member": "4H-SiC", "note": "In its lowest form the added P has taken a site of C, and the lattice nearby has made room for the C that it ousted."}, {"member": "rock-salt MgO"}, {"member": "rutile GeO2", "note": "The atom that moves most is Ge."}, {"member": "wurtzite GaN", "r²SCAN": 2.2, "HSE06": 2.4, "PBEsol": 2.1}, {"member": "β-Ga2O3"}]}]}